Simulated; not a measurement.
{"formula": "Ag2In2GeSe6", "space_group": "Cc", "property": "spin–orbit splittings at the band edges", "method": {"name": "r²SCAN with spin–orbit coupling", "program": "dft", "known_error": "In our tests on 11 semiconductors with no atom heavier than tellurium, r²SCAN's split-off energies were typically 5% under the measured ones (in Carrier and Wei, arXiv:cond-mat/0403409), while its gaps are usually too narrow, and its spin splittings have had only one test against measurement (Sakano et al., arXiv:1205.3005)."}, "notes": ["The bands, and so the gap, were made self-consistent with spin–orbit coupling, with no atom moved.", "The remaining notes are on the crystal's structure and ground state.", "r²SCAN+rVV10 puts Cu's and Ag's filled d levels too high, so such a compound's gap is typically 0.6 to 1.1 eV too narrow, and can close."], "caution": "Some of these results are doubtful; see the notes after them.", "values": {"r²SCAN_gap_without_the_coupling_eV": 0.81, "r²SCAN_gap_with_the_coupling_eV": 0.8, "valence_top_at": "Γ", "conduction_bottom_at": "Γ", "valence_spin_splitting_meV": 0, "valence_spin_splitting_coefficient_α_eV_Å": 0.08, "conduction_spin_splitting_meV": 0, "conduction_spin_splitting_coefficient_α_eV_Å": 0.06}, "measured": ["Measured: band gap 1.62 eV (100 K, optical absorption edge).", "Measured: optical gap 1.55 eV (single crystal, 300 K)."], "structure": {"cell": {"a": 12.758, "b": 7.512, "c": 12.707, "beta": 109.69}, "sites": [["Ag", "4a", 0, 0.0906, 0], ["Ag", "4a", 0.2044, 0.2883, 0.6659], ["In", "4a", 0.0231, 0.4051, 0.3102], ["In", "4a", 0.3406, 0.0632, 0.0084], ["Ge", "4a", 0.2747, 0.2364, 0.2502], ["Se", "4a", 0.0135, 0.2612, 0.4942], ["Se", "4a", 0.1953, 0.0082, 0.8072], ["Se", "4a", 0.1967, 0.2666, 0.0567], ["Se", "4a", 0.2305, 0.4863, 0.3374], ["Se", "4a", 0.3941, 0.2347, 0.6217], ["Se", "4a", 0.4674, 0.2455, 0.2949]], "relaxed_in": "r²SCAN+rVV10", "starting_structure": "a measured one from the Crystallography Open Database"}, "ground_state": {"method": "r²SCAN+rVV10", "program": "dft", "energy_above_hull_meV_per_atom": 7, "magnetic_order": "none"}, "notes_on_the_results": {"notes": ["r²SCAN's gap with the coupling, 0.80 eV, is well under HSE06's with spin–orbit coupling, 1.34, which can make the spin splittings many times too large.", "Without the coupling, neither edge is a threefold level that lies clear of the other bands, so no split-off energy is given.", "Spins at the valence edge: the band's two branches lie within 1 meV of each other. Near Γ they part by 2αk, with a linear coefficient α of 0.08 eV Å along [0 1 0], 0.06 along [1 0 2], and next to nothing at right angles to both. The spins mix Rashba's pattern with Dresselhaus's. Their component along any one axis makes up at most 63% of their squared length, with each direction of k weighted by its splitting squared. Rashba's pattern makes up 36% of the spins' squared length, with the same weights.", "Spins at the conduction edge: the band's two branches lie within 1 meV of each other. Near Γ they part by 2αk, with a linear coefficient α of 0.06 eV Å roughly along [1 0 −3], 0.05 along [0 1 0], and next to nothing at right angles to both. The spins circle round the point at right angles to k, in Rashba's pattern. Their component along any one axis makes up at most 61% of their squared length, with each direction of k weighted by its splitting squared. Rashba's pattern makes up 95% of the spins' squared length, with the same weights."]}, "run_times": {"this_property": ["r²SCAN single point (22 atoms, 18 k-points): 42 s on 4 vCPUs (AMD EPYC).", "r²SCAN single point (22 atoms, 75 k-points): 28 s on 16 vCPUs (AMD EPYC).", "r²SCAN single point with band energies, 2 runs (22 atoms, 48 k-points): 23 s (bands at 5 k-points) and 80 s (bands at 87 k-points) on 16 vCPUs (AMD EPYC).", "r²SCAN+SOC single point with band energies (22 atoms, 30 k-points, with a search for the band edges over many further k-points): 4.1 min on 16 vCPUs (AMD EPYC).", "Together these used 1.7 vCPU-hours."]}}